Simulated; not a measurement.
{"material": "amorphous SiO₂/largely crystalline HfO₂ with an oxide layer of 75% Lu and 25% Sr", "family": "dipole layers between amorphous silica and largely crystalline hafnia", "design": {"dopant": "Lu", "codopant": "Sr", "share": 25}, "added_cations_1e14_per_cm2": {"Lu": 5.44, "Sr": 1.81}, "method": "Learned potentials made this structure. NEP89 quenched the two films, and PET-MAD relaxed them, and then, with every mass set to 25 u, melted the middle of the stack at 5000 K, held it at 3200 K for 4.5 ps, cooled it to 1400 K in 9 ps and then to 100 K, and relaxed it. r²SCAN at 500 eV (PAW, Γ point, dipole correction) then relaxed it for up to 12 steps, towards 0.12 eV/Å. Atoms tagged 0 stayed where the potentials put them, and those tagged 2 moved as one body. The undoped stacks' and crystalline oxides' values were calculated beforehand in the DFT code, with the same PAW files. A threshold shift is the vacuum step of a blank, which is the same stack with a layer of HfO₂, less this stack's.", "check_against_measurements": "This method missed its check: for six elements, differences between mean shifts were 0.32 V off, where 0.25 was allowed and predicting no change gives 0.44. That supports a large change's direction, and not its size. The other quantities are unchecked. No measured shift was compared for Lu. Measured with Sr alone, in other stacks: the most negative of five caps of unknown dose (Kirsch et al., Applied Physics Letters, 2008), whose shifts were 0.25 to 0.6 V in size (Sivasubramani et al., VLSI Symposium 2007).", "limits": "There is no silicon channel, gate metal or fixed charge, and the layer was put at the interface by hand. The potentials have no explicit long-range electrostatics. PET-MAD's energies favour large dipoles more than r²SCAN's do, so it probably exaggerates differences between layers. The slab's free faces can set its gap. The melt's height is fixed by an assumed volume for each oxide, which the added thickness mostly repeats.", "note": "This is one small glass. Its step scatters from glass to glass by 0.6 to 1.2 V, depending on the layer, so only the mean of many is a prediction. A state's shares are as the DFT code divides it among the atoms, and another division would give other shares.", "zero_of_the_shifts": "The blank only adds HfO₂ to HfO₂, which should shift nothing, yet its vacuum step lies 0.26 ± 0.05 V from that of the stack with no layer, for an unknown cause. So the zero of these shifts is unsure by about that much, and those from the blank were mostly more negative than the measured ones.", "threshold_shift_of_all_cells_V": {"mean": -0.418, "standard_error": 0.079, "cells": 126, "mean_from_the_stack_with_no_layer": -0.154}, "r2SCAN": {"vacuum_step_hafnia_less_silica_eV": -1.605, "slab_gap_eV": 3.264, "highest_filled_state_shares": {"O": 0.94, "Si": 0.04, "Hf": 0.0, "Lu": 0.0, "Sr": 0.02}, "lowest_empty_state_shares": {"O": 0.39, "Si": 0.0, "Hf": 0.61, "Lu": 0.0, "Sr": 0.0}, "threshold_shift_V": 0.016, "largest_force_left_eV_per_angstrom": 0.199, "dopants": {"Lu": {"effective_coordination_number": 5.43, "oxygen_bond_angstrom": 2.215, "share_of_its_oxygens_on_Si": 0.3, "share_of_its_oxygens_on_Hf": 0.7}, "Sr": {"effective_coordination_number": 5.0, "oxygen_bond_angstrom": 2.506, "share_of_its_oxygens_on_Si": 0.67, "share_of_its_oxygens_on_Hf": 0.42}}, "Si_O_Si_bridges": 43, "oxygens_on_one_Si": 10, "O_O_bonds": 0}, "structure_from_the_learned_potentials": {"cell_angstrom": [10.5, 10.5, 29.0], "elements": "O Si O O Si O O O O O O O Si Si O O Si Si O O Si O O O O O O Si Si O Si Si O Si Si Si O Si O O O Si Si O O O O O Si Si O O Si Si O O O O O O Si O O O O Si O O O O Si O O O O Hf O O Hf O O O O O O O Hf O O O O O O Hf O O O O Hf O O O Hf Hf O O Hf Hf O O O O O O O O Hf O Hf O Hf Hf O Hf O Hf O Hf O Hf Hf O Hf O O Hf O Hf Hf O O Hf O Hf Lu Lu O O O O O Lu Sr Lu Lu O Lu O Sr O O O O", "tags": "1110101000100111000001001001111110110001010111110001001000010100101100101222221122111122212121221122121111222111111212221222212121112121222112111111111111111111111", "positions_angstrom": [[2.836, 5.68, 10.002], [2.244, 6.572, 11.322], [5.597, 1.452, 10.127], [10.174, 3.996, 5.242], [4.771, 3.222, 14.749], [6.128, 1.006, 5.72], [8.127, 1.624, 9.571], [4.032, 7.667, 8.343], [0.287, 7.834, 7.558], [8.171, 8.088, 7.907], [10.168, 1.782, 11.285], [9.475, 1.37, 5.633], [5.433, 10.312, 6.614], [2.932, 4.224, 9.445], [9.771, 8.508, 9.979], [10.233, 8.579, 12.933], [9.619, 8.668, 8.307], [2.504, 10.096, 6.876], [2.319, 4.42, 5.62], [2.261, 8.677, 6.073], [0.765, 8.012, 6.013], [6.867, 7.006, 9.932], [1.303, 0.606, 6.503], [10.314, 9.224, 5.402], [8.062, 4.867, 13.999], [5.412, 8.695, 6.296], [7.575, 3.194, 5.544], [1.943, 4.441, 13.583], [4.511, 8.556, 11.977], [5.906, 3.353, 13.545], [6.989, 6.831, 11.516], [8.968, 2.61, 10.572], [9.816, 3.866, 9.841], [4.936, 7.294, 7.039], [7.172, 4.167, 12.828], [0.415, 1.743, 12.729], [6.409, 2.52, 7.846], [6.594, 1.3, 8.907], [6.242, 6.45, 7.486], [2.568, 2.91, 10.128], [8.523, 5.543, 8.466], [9.981, 7.844, 11.475], [10.264, 0.127, 6.287], [8.025, 3.245, 11.783], [9.054, 3.861, 16.34], [4.524, 9.824, 12.994], [6.502, 5.366, 11.947], [5.992, 7.926, 12.15], [9.132, 2.937, 5.95], [0.816, 5.0, 5.874], [6.099, 10.469, 8.097], [2.059, 7.899, 10.198], [6.217, 2.586, 6.221], [9.75, 4.507, 8.339], [0.568, 6.626, 11.578], [9.269, 3.171, 7.554], [0.504, 5.069, 7.472], [4.152, 6.164, 6.162], [0.719, 6.55, 5.31], [4.233, 9.219, 10.49], [3.755, 4.588, 6.393], [2.492, 5.231, 12.319], [2.544, 9.824, 8.468], [3.454, 4.271, 7.957], [1.041, 3.19, 13.136], [7.463, 6.754, 8.479], [2.639, 9.406, 15.14], [10.392, 0.483, 16.216], [3.888, 0.28, 6.473], [4.923, 3.544, 5.894], [3.194, 8.612, 9.35], [9.679, 10.195, 7.75], [9.17, 0.539, 20.053], [2.717, 2.421, 21.738], [10.492, 2.413, 21.933], [4.122, 7.663, 22.228], [2.75, 0.664, 23.689], [8.001, 0.665, 23.69], [7.855, 2.203, 19.617], [7.965, 7.26, 15.465], [10.485, 5.91, 21.937], [7.995, 4.164, 23.704], [8.768, 4.125, 19.86], [4.529, 1.63, 15.06], [0.9, 2.402, 18.079], [3.726, 2.353, 18.064], [9.368, 4.16, 22.229], [2.745, 4.162, 23.699], [0.311, 0.658, 23.748], [1.371, 0.667, 19.835], [2.709, 5.907, 21.741], [1.327, 4.247, 19.798], [7.959, 5.908, 21.743], [4.843, 4.151, 18.117], [7.968, 2.424, 21.743], [10.492, 9.408, 21.929], [3.862, 0.736, 20.162], [3.801, 7.669, 20.057], [1.459, 2.412, 23.321], [7.998, 7.661, 23.694], [6.599, 7.692, 19.719], [5.557, 7.668, 23.758], [10.434, 7.679, 18.008], [7.383, 9.047, 16.281], [6.419, 5.482, 18.211], [6.195, 2.671, 18.589], [4.121, 4.164, 22.228], [6.71, 2.416, 23.325], [5.238, 9.412, 21.936], [5.376, 8.601, 15.904], [3.937, 4.229, 19.98], [1.283, 7.623, 19.714], [9.134, 7.685, 20.031], [8.725, 1.757, 17.904], [8.555, 7.074, 11.941], [0.307, 7.661, 23.753], [10.457, 0.627, 18.229], [5.561, 0.664, 23.751], [9.373, 7.659, 22.225], [5.554, 4.164, 23.757], [2.399, 9.393, 19.623], [4.127, 0.666, 22.224], [2.746, 7.661, 23.696], [6.705, 5.913, 23.328], [5.242, 2.416, 21.935], [5.075, 0.785, 18.642], [5.235, 5.916, 21.942], [7.758, 9.39, 19.625], [2.716, 9.411, 21.74], [2.415, 5.947, 19.546], [7.846, 6.079, 19.601], [0.158, 7.847, 15.847], [1.458, 9.408, 23.321], [8.85, 9.168, 17.854], [7.968, 9.411, 21.741], [2.331, 2.467, 19.595], [0.304, 4.16, 23.755], [9.378, 0.66, 22.223], [6.708, 9.413, 23.323], [1.049, 9.393, 18.047], [1.112, 5.978, 17.796], [1.454, 5.908, 23.325], [6.589, 0.601, 20.014], [4.398, 10.103, 14.936], [9.722, 6.696, 14.223], [7.521, 5.23, 16.172], [7.38, 0.212, 15.377], [1.588, 0.635, 12.851], [9.825, 1.288, 13.833], [3.342, 7.485, 12.277], [8.948, 6.135, 17.921], [8.853, 1.784, 15.633], [2.466, 6.912, 15.793], [0.647, 9.939, 14.487], [10.291, 4.253, 18.073], [3.816, 9.636, 18.163], [5.008, 7.807, 18.309], [3.32, 3.937, 14.409], [3.666, 1.169, 11.278], [3.758, 5.975, 17.895], [5.418, 4.045, 16.042], [6.375, 9.654, 18.022], [1.049, 5.461, 14.492]]}, "structure_after_r2SCAN": {"cell_angstrom": [10.5, 10.5, 29.0], "elements": "O Si O O Si O O O O O O O Si Si O O Si Si O O Si O O O O O O Si Si O Si Si O Si Si Si O Si O O O Si Si O O O O O Si Si O O Si Si O O O O O O Si O O O O Si O O O O Si O O O O Hf O O Hf O O O O O O O Hf O O O O O O Hf O O O O Hf O O O Hf Hf O O Hf Hf O O O O O O O O Hf O Hf O Hf Hf O Hf O Hf O Hf O Hf Hf O Hf O O Hf O Hf Hf O O Hf O Hf Lu Lu O O O O O Lu Sr Lu Lu O Lu O Sr O O O O", "tags": "1110101000100111000001001001111110110001010111110001001000010100101100101222221122111122212121221122121111222111111212221222212121112121222112111111111111111111111", "positions_angstrom": [[2.895, 5.626, 10.067], [2.264, 6.566, 11.321], [5.705, 1.487, 10.183], [10.174, 3.996, 5.242], [4.798, 2.986, 14.474], [6.128, 1.006, 5.72], [8.179, 1.498, 9.379], [4.032, 7.667, 8.343], [0.287, 7.834, 7.558], [8.171, 8.088, 7.907], [10.294, 1.567, 10.866], [9.475, 1.37, 5.633], [5.433, 10.312, 6.614], [3.048, 4.184, 9.477], [9.768, 8.464, 9.938], [10.144, 8.508, 12.761], [9.619, 8.668, 8.307], [2.504, 10.096, 6.876], [2.319, 4.42, 5.62], [2.261, 8.677, 6.073], [0.765, 8.012, 6.013], [6.822, 7.053, 9.899], [1.303, 0.606, 6.503], [10.314, 9.224, 5.402], [7.952, 4.543, 13.71], [5.412, 8.695, 6.296], [7.575, 3.194, 5.544], [1.923, 4.175, 13.391], [4.541, 8.499, 12.004], [5.793, 3.046, 13.146], [6.953, 6.662, 11.436], [9.039, 2.454, 10.364], [9.832, 3.836, 9.817], [4.936, 7.294, 7.039], [7.107, 3.883, 12.509], [0.526, 1.539, 12.306], [6.409, 2.52, 7.846], [6.594, 1.3, 8.907], [6.242, 6.45, 7.486], [2.802, 2.867, 10.193], [8.523, 5.543, 8.466], [9.934, 7.733, 11.362], [10.264, 0.127, 6.287], [8.06, 2.963, 11.587], [9.046, 3.739, 15.992], [4.674, 9.734, 13.033], [6.505, 5.128, 11.637], [5.93, 7.66, 12.179], [9.132, 2.937, 5.95], [0.816, 5.0, 5.874], [6.099, 10.469, 8.097], [2.076, 7.86, 10.191], [6.217, 2.586, 6.221], [9.75, 4.507, 8.339], [0.565, 6.538, 11.551], [9.269, 3.171, 7.554], [0.504, 5.069, 7.472], [4.152, 6.164, 6.162], [0.719, 6.55, 5.31], [4.271, 9.161, 10.517], [3.755, 4.588, 6.393], [2.54, 5.299, 12.433], [2.544, 9.824, 8.468], [3.454, 4.271, 7.957], [1.111, 3.026, 12.638], [7.463, 6.754, 8.479], [2.673, 9.163, 14.856], [10.502, 0.481, 15.734], [3.888, 0.28, 6.473], [4.923, 3.544, 5.894], [3.206, 8.62, 9.359], [9.679, 10.195, 7.75], [9.304, 0.528, 19.524], [2.841, 2.409, 21.166], [10.615, 2.401, 21.361], [4.245, 7.65, 21.656], [2.873, 0.652, 23.117], [8.124, 0.653, 23.118], [7.983, 2.198, 19.042], [8.075, 7.09, 14.99], [10.609, 5.897, 21.365], [8.119, 4.152, 23.132], [8.912, 4.105, 19.297], [4.701, 1.442, 15.008], [0.957, 2.378, 17.576], [3.81, 2.39, 17.578], [9.492, 4.148, 21.657], [2.869, 4.149, 23.127], [0.434, 0.646, 23.176], [1.504, 0.632, 19.302], [2.832, 5.895, 21.169], [1.45, 4.244, 19.263], [8.082, 5.895, 21.171], [4.924, 4.154, 17.646], [8.091, 2.411, 21.171], [10.615, 9.396, 21.357], [4.003, 0.647, 19.566], [3.94, 7.711, 19.466], [1.582, 2.4, 22.749], [8.121, 7.648, 23.122], [6.764, 7.707, 19.158], [5.68, 7.655, 23.186], [10.595, 7.652, 17.494], [7.526, 8.906, 15.767], [6.495, 5.504, 17.75], [6.312, 2.704, 18.067], [4.245, 4.152, 21.656], [6.833, 2.403, 22.753], [5.361, 9.4, 21.364], [5.512, 8.279, 15.549], [4.052, 4.249, 19.48], [1.435, 7.637, 19.188], [9.283, 7.677, 19.484], [8.714, 1.522, 17.352], [8.546, 6.873, 11.811], [0.43, 7.649, 23.181], [10.559, 0.588, 17.712], [5.685, 0.652, 23.179], [9.497, 7.646, 21.653], [5.678, 4.152, 23.185], [2.577, 9.407, 19.012], [4.25, 0.653, 21.652], [2.869, 7.648, 23.124], [6.829, 5.901, 22.756], [5.366, 2.404, 21.364], [5.235, 0.819, 18.065], [5.358, 5.903, 21.37], [7.886, 9.408, 19.054], [2.839, 9.399, 21.168], [2.534, 5.951, 19.006], [8.002, 6.082, 19.06], [0.309, 7.724, 15.379], [1.581, 9.396, 22.749], [8.98, 9.085, 17.297], [8.091, 9.399, 21.169], [2.408, 2.452, 19.06], [0.427, 4.147, 23.183], [9.502, 0.648, 21.651], [6.831, 9.4, 22.751], [1.186, 9.383, 17.504], [1.272, 5.971, 17.286], [1.577, 5.896, 22.753], [6.709, 0.612, 19.459], [4.397, 9.894, 15.009], [9.837, 6.485, 13.91], [7.546, 5.124, 15.756], [7.525, 0.032, 14.843], [1.704, 0.451, 12.506], [9.9, 1.129, 13.372], [3.282, 7.523, 12.329], [9.086, 6.116, 17.384], [8.89, 1.703, 15.113], [2.642, 6.684, 15.157], [0.737, 9.792, 14.145], [10.447, 4.272, 17.507], [3.97, 9.712, 17.398], [5.19, 7.718, 17.748], [3.284, 3.523, 14.13], [3.928, 1.214, 11.493], [3.868, 5.943, 17.346], [5.462, 3.999, 15.59], [6.51, 9.679, 17.455], [0.962, 5.01, 14.411]]}, "run_times": ["melt and quench of 2 cells with the learned potential PET-MAD, 64 runs (163 atoms): 2,035 to 5,457 s each on 4 vCPUs (AMD EPYC, Intel Xeon).", "r²SCAN relaxation, 127 runs (163 atoms): 138 to 1,285 s each on 16 vCPUs (AMD EPYC, Intel Xeon).", "HSE06 single point, 4 runs (163 atoms): 678 to 1,212 s each on 16 vCPUs (Intel Xeon)."]}